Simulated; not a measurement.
{"formula": "Ta3N5", "space_group": "Cmcm", "property": "point defect", "of": {"defect": "O on N's site", "site": ["N", "8f", 0, 0.047, 0.1188]}, "method": {"name": "r²SCAN supercell at one k-point, searched from several starting structures in PBEsol, corrected for its size, and set against HSE06's band edges, with the energies of the states that are stable or nearly so from a larger supercell of 160 atoms", "program": "VASP 6.6.1, with our DFT code for the band edges and the permittivity, and pydefect 0.10.1 for the correction", "known_error": "Twenty donors' levels were 0.15 eV from measured ones on average, but the seven deeper than 0.1 eV were 0.4 off and the worst 1.4; formation energies were 0.5 eV off for Schottky and Frenkel pairs, nearly all in halides, and a like calculation of neutral oxygen vacancies was 0.8 eV off; those tests had no larger supercell."}, "notes": ["A DX centre isn't ruled out, since the search has missed that deep state of charge −1 in other such donors. Only the nearest neighbours are listed, so longer bonds may be left out. An element's sites are numbered in the order in which the structure lists them.", "The remaining notes are on the crystal's structure and ground state.", "The gap in r²SCAN is typically 20 to 30% too narrow, by our tests."], "caution": "Some of these results are doubtful; see the notes after them.", "values": {"host_band_gap_eV": 2.24, "stable_charges": [1, 0], "transition_levels": [{"charges": "+1/0", "above_valence_band_eV": 2.23, "below_conduction_band_eV": 0.0, "kind": "shallow donor"}], "formation_energy_with_fermi_level_at_valence_band_top_eV": {"+1": -1.88, "0": 0.35}, "formation_energy_with_fermi_level_in_mid_gap_eV": -0.76, "growth_for_these_energies": {"chemical_potentials_from_elements_at_0_K_eV": {"O": -3.82, "N": -1.02}, "in_equilibrium_with": ["solid TaN from the Materials Project", "solid TaON from the Materials Project"]}}, "structure": {"cell": {"a": 3.873, "b": 10.26, "c": 10.296}, "sites": [["Ta", "4c", 0, 0.1968, 0.25], ["Ta", "8f", 0, 0.1334, 0.56], ["N", "4c", 0, 0.7631, 0.25], ["N", "8f", 0, 0.047, 0.1188], ["N", "8f", 0, 0.3079, 0.0741]], "relaxed_in": "r²SCAN", "starting_structure": "a measured one from the Crystallography Open Database"}, "ground_state": {"method": "r²SCAN", "program": "our DFT code", "energy_above_hull_meV_per_atom": 0, "magnetic_order": "none"}, "notes_on_the_results": {"notes": ["Charges from +1 to −1 were calculated, in a supercell of 80 atoms whose images lie 10.3 Å apart. There, at one mean-value k-point, away from Γ, VASP relaxed 28 defect structures with PBEsol, and then, with r²SCAN, the best at each charge that the defect held. A relaxation stops, often at its first step in the second functional, once it is predicted to gain under 4 meV more in the first or 8 meV in the second, and that gain is counted. One that runs out of steps may have up to 50 meV left. The size correction (after Kumagai and Oba) uses a static permittivity of 33 to 56 by axis. Each of three sites of N had its own search through the charges. The numbers here are for the site N2, on which the defect costs least in r²SCAN, to within 0.05 eV, at a charge of +1.", "Aligned by the mean electrostatic potential, HSE06's valence-band top lies 0.43 eV below r²SCAN's, and its conduction-band bottom 0.22 eV above r²SCAN's, whose gap is 1.58 eV with the supercell's settings. These values leave out spin–orbit coupling, which hardly changes the ground state's gap. Unless it is said below, a deep level stays put while those edges move, so its depth changes by that edge's shift.", "With r²SCAN, VASP also relaxed the states that are stable or nearly so in a larger supercell, of 160 atoms whose images lie 12.9 Å apart, and corrected them likewise. That changed their energies by −0.01 eV at +1. The results include those changes, while the structures and any other state's energy are the first cell's. Counting from the valence-band top, the first cell alone gave (+1/0) shallow, under 0.01 eV from the conduction-band bottom by a hydrogen-like model.", "The level (+1/0) is shallow: no deeper state of its electron was found by a search that began in PBEsol, and a hydrogen-like model with a calculated band mass of 0.46 free-electron masses binds it by under 0.01 eV.", "At a charge of +1, it has 3 Ta at 2.00 to 2.13 Å, where N had 3 Ta at 1.95 to 2.05 Å.", "By these energies the crystal can't form from N₂ at 1000 K and 1 bar (−1.03 eV for N), so the growth that needs the least of that gas is taken, whether or not it is the best.", "The levels on the other sites are only for information, and are from r²SCAN's energies in the first supercell, counted from HSE06's valence-band top. On N3 it costs 0.09 eV more in mid-gap, and has (+1/0) shallow, under 0.01 eV from the conduction-band bottom by a hydrogen-like model. On N1 it costs 0.25 eV more in mid-gap, and has (+1/0) shallow, under 0.01 eV from the conduction-band bottom by a hydrogen-like model.", "With the Fermi level less than 1.88 eV above the valence-band top its energy is below zero, so it would form until it had pushed the Fermi level back."]}, "run_times": {"this_property": ["Our DFT code, r²SCAN single point (16 atoms, 48 k-points): 7 s on 4 vCPUs (AMD EPYC).", "Our DFT code, HSE06 single point with band energies (16 atoms, 81 k-points, bands at 10 k-points): 2.4 min on 16 vCPUs (AMD EPYC).", "Our DFT code, r²SCAN single point with band energies (16 atoms, 96 k-points, bands at 4 k-points): 10 s on 4 vCPUs (AMD EPYC).", "Our DFT code, r²SCAN DFPT Γ-point phonons, permittivity and Born charges with their ground state (16 atoms, 80 k-points, further k-points of its own for the field's response): 58 s on 16 vCPUs (Intel Xeon).", "pydefect, finite-size charge corrections, 30 runs: 2 to 3 s each on 4 vCPUs (AMD EPYC), summing to 68 s.", "Its runs, timed or not, include those on the perfect crystal, and any on an element, but not those behind its hull of competing phases."]}}